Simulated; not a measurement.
{"formula": "La2Co5Si4", "space_group": "Fmmm", "property": "relaxed structure and formation energy", "method": {"name": "r²SCAN", "program": "dft", "known_error": "On magnetic metals in our tests, it missed measured formation enthalpies by 0.08 eV per atom and volumes by 2% on average. Its competing phases and elements may have used any of our builds. Put on one zero, their energies agreed within 0.13 meV per atom in nine of ten, but about one magnetic run in fifty ended in another state."}, "notes": ["A learned potential took the relaxation's first steps, and DFT finished it. No distortion of lower symmetry was looked for, except any that an order of spins or orbitals brings, so the crystal may be unstable against one.", "The hull is built from a list of measured and predicted phases of these elements, in the same method. Most of those were relaxed by a learned potential and then loosely by DFT, which in a few left the potential's cell as it was.", "In our tests the cohesive energies of 22 transition metals missed by 0.4 eV per atom on average, and a compound carries its elements' errors in proportion.", "The states at the Fermi level are averaged over about 0.1 eV.", "A label such as Co1 counts that element's sites, in the structure's order.", "The formation energy is relative to double hcp La, ferromagnetic fcc Co (lower in r²SCAN than its usual form) and diamond Si.", "Our list of phases has no other structure of this formula, so none was compared.", "r²SCAN puts the magnetic metals Cr, Fe and Co too low in energy beside many of their compounds, so one that has been made can seem unstable, most of all where that element is among its competing phases. In our tests, the formation energies of CoSb, Co₂P, Zr₂Co, HfCo₂, FeGe, FeSi and Cr₃Si lay about 0.1 to 0.2 eV per atom above measured ones, but those of Pt's alloys with Cr or Fe (CrPt₃, FePt, FePt₃ and Fe₃Pt) lay about as far below.", "r²SCAN can give a metal moments that are too large, or that the real one lacks, and can choose the wrong order."], "values": {"formation_energy_eV_per_atom": -0.531, "energy_above_hull_meV_per_atom": 63, "cohesive_energy_eV_per_atom": 5.09, "band_gap_eV": 0.0, "states_at_fermi_level_per_eV_per_atom": 0.48, "unenhanced_sommerfeld_coefficient_mJ_per_K2_per_mol_of_atoms": 1.14, "density_g_per_cm3": 6.6, "volume_Å3_per_atom": 15.66, "magnetic_order": "ferromagnetic", "kind_of_order_is_decided_in_this_method": true, "net_moment_μB_per_formula_unit": 3.9, "dimensions_of_bonding": 3, "is_polar": false, "nearest_neighbours_Å": {"Co–Si": 2.23, "La–Co": 3.19}, "neighbours": {"La": "10 Co (4 at 3.19, 2 at 3.27 and 4 at 3.30 Å), 8 Si (4 at 3.23, 2 at 3.29 and 2 at 3.41 Å) and 3 La (1 at 3.31 and 2 at 4.00 Å)", "Co1": "4 Si at 2.23 Å, 4 Co at 2.86 Å and 4 La at 3.27 Å", "Co2": "4 Si at 2.32 Å, 6 Co (2 at 2.82, 2 at 2.86 and 2 at 3.07 Å) and 4 La at 3.30 Å", "Co3": "4 Si at 2.24 Å, 4 Co (2 at 2.82 and 2 at 3.07 Å) and 4 La at 3.19 Å", "Si": "5 Co (1 at 2.23, 2 at 2.24 and 2 at 2.32 Å), 4 Si (1 at 3.12, 1 at 3.19 and 2 at 3.37 Å) and 4 La (2 at 3.23, 1 at 3.29 and 1 at 3.41 Å)"}, "lowest_mixture_of_other_formulas": [{"formula": "LaCo2Si2", "space_group": "I4/mmm", "share_of_atoms": 0.909, "formation_energy_eV_per_atom": -0.653, "structure_is_from": "the Materials Project"}, {"formula": "Co", "share_of_atoms": 0.091}], "energy_above_that_mixture_meV_per_atom": 63}, "structure": {"cell": {"a": 5.645, "b": 9.94, "c": 12.281}, "sites": [["La", "8i", 0, 0, 0.3652], ["Co", "4a", 0, 0, 0], ["Co", "8e", 0.25, 0.25, 0], ["Co", "8f", 0.25, 0.25, 0.25], ["Si", "16m", 0, 0.157, 0.1298]], "relaxed_in": "r²SCAN", "before_relaxation": {"source": "a calculated one from the Alexandria database", "space_group": "Fmmm", "cell": {"a": 5.426, "b": 9.548, "c": 13.244}, "sites": [["La", "8i", 0, 0, 0.3659], ["Co", "4a", 0, 0, 0], ["Co", "8e", 0.25, 0.25, 0], ["Co", "8f", 0.25, 0.25, 0.25], ["Si", "16m", 0, 0.1608, 0.1282]]}}, "notes_on_the_results": {"notes": ["The relaxed crystal is itself among the listed phases, one from Alexandria."]}, "run_times": {"relaxation_and_ground_state": ["The learned potential PET-OMat, first guess at the structure, which DFT may not use (11 atoms): 10 s on 4 vCPUs (AMD EPYC).", "r²SCAN single point, 12 runs: from 8 s (11 atoms, 75 k-points, spin-polarised) to 2.6 min (11 atoms, 500 k-points, spin-polarised) on 4 vCPUs, summing to 11 min.", "r²SCAN single point, 4 runs (spin-polarised): from 11 s (22 atoms, 120 k-points, light settings) to 37 s (22 atoms, 320 k-points) on 16 vCPUs (AMD EPYC), summing to 82 s.", "r²SCAN single point, 2 runs (22 atoms, spin-polarised): 3 s (32 k-points) and 5 s (320 k-points) on one H100 GPU.", "r²SCAN relaxation, 4 runs (spin-polarised): from 17 s (11 atoms, 240 k-points, 3 steps) to 81 s (22 atoms, 147 k-points, 7 steps) on 16 vCPUs, summing to 3.0 min.", "r²SCAN relaxation, 2 runs (spin-polarised): 1.7 min (11 atoms, 240 k-points, 6 steps) and 5.9 min (22 atoms, 120 k-points, 7 steps) on 4 vCPUs.", "r²SCAN single point, 6 runs (spin-polarised, light settings): from 3.1 min (22 atoms, 120 k-points) to 9.4 min (11 atoms, 240 k-points) on 4 vCPUs, summing to 35 min.", "r²SCAN single point, 2 runs (22 atoms, 120 k-points, spin-polarised, light settings): 41 s to 3.4 min each on 16 vCPUs.", "r²SCAN single point, with its SCF unconverged (22 atoms, 120 k-points, spin-polarised, light settings): 6.8 min on 4 vCPUs (AMD EPYC).", "r²SCAN single point with band energies (11 atoms, 640 k-points, bands at 258 k-points, spin-polarised): 4 s on one H100 GPU.", "Together these used 6.3 vCPU-hours and 13 s of an H100."]}}